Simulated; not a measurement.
{"formula": "CaNi2Pt", "space_group": "R-3m", "property": "orbital make-up of the electronic states", "method": {"name": "r²SCAN, with Löwdin's projections of the states", "program": "our DFT code", "known_error": "In our tests on 61 crystals, our DFT code and VASP agreed within 0.05 eV on a centre and 1 point on a share nine times in ten, but another choice of orbitals often changes a share by 10 to 60% of itself, and typically moves a centre by 0.1 eV, or by 0.3 for an early metal's d and 0.7 for a metal's p."}, "notes": ["Our DFT code projects the states on free atoms' orbitals, made orthogonal by Löwdin's method, and our own script averages over energy, so counts and shares are approximate.", "A shell's centre is the mean energy of the middle 80% of its filled states, over all its element's atoms, and its marks are the means around their 10% and 90% points. Its count includes its share of the bonds, so a formally empty shell has one too.", "Energies are from the Fermi level, and states are counted down to −12 eV. A shell may have gaps between its marks, so its centre is a mean and needn't be a level. Weight in a distant band can pull a mark far out, and the centre too.", "Densities of states are of both spins, and are converged to about 5%, except beside narrow peaks and in dips. Those at the Fermi level are averaged over about 0.1 eV, so beside a steep edge they take in its tail.", "The rest of the states lies in shells that aren't named, such as most elements' outer s, or in no orbital, as between the atoms. Most metals' empty p shells aren't projected on, so their neighbours' counts and shares take in part of that weight.", "The empty d shell of Ca is projected on for the shares, and not for the counts.", "The d shell of Ca is wide enough to take in part of the neighbours' states, so its weight at the Fermi level can be too high.", "These states are calculated without spin–orbit coupling, which would split Pt 5d.", "The remaining notes are on the crystal's structure and ground state.", "r²SCAN can give a metal moments that are too large, or that the real one lacks, and can choose the wrong order."], "caution": "The crystal's structure or ground state is in some doubt; see the notes after the results.", "structure": {"cell": {"a": 5.059, "c": 25.387}, "sites": [["Ca", "3a", 0, 0, 0], ["Ca", "6c", 0, 0, 0.1397], ["Ni", "18h", 0.1666, 0.8334, 0.2511], ["Pt", "3b", 0, 0, 0.5], ["Pt", "6c", 0, 0, 0.3319]], "relaxed_in": "r²SCAN", "starting_structure": "a calculated one from the Open Quantum Materials Database"}, "values": {"filled_shells": {"Ni 3d": {"electrons_per_atom": 8.9, "centre_eV": -1.66, "lower_mark_eV": -3.4, "upper_mark_eV": -0.6}, "Pt 5d": {"electrons_per_atom": 9.2, "centre_eV": -3.36, "lower_mark_eV": -4.9, "upper_mark_eV": -0.9}}, "states_at_the_fermi_level_per_eV_per_atom": 0.58, "mean_states_per_eV_per_atom_in_ranges_from_the_fermi_level": {"−1.5 to 0 eV": 1.85, "−0.3 to 0 eV": 0.8, "0 to 0.3 eV": 0.54, "0 to 1.5 eV": 0.48}, "shares_at_the_fermi_level_percent": {"Ni 3d": 63, "Pt 5d": 13, "Ca 3d": 6, "the rest": 17}, "states_at_the_fermi_level_per_eV_per_atom_of_its_element": {"Ca 3d": 0.14, "Ni 3d": 0.73, "Pt 5d": 0.31}}, "ground_state": {"method": "r²SCAN", "program": "our DFT code", "energy_above_hull_meV_per_atom": 97, "magnetic_order": "ferromagnetic", "kind_of_order_is_decided_in_this_method": false}, "notes_on_the_results": {"notes": ["Within 1.5 eV of the Fermi level the density of states, per eV and atom and averaged over about 0.1 eV, is highest (2.80) at −1.15 eV. It stays above half of that from −2.33 to −0.48 eV, which reaches beyond those 1.5 eV. Within 1.5 eV of the Fermi level it is lowest (0.32) at +1.00 eV.", "The remaining notes are on the crystal's structure and ground state.", "The magnetic order is undecided, since the lowest states are too close to rank with confidence."]}, "run_times": {"this_property": ["Our DFT code, r²SCAN single point with density of states, 2 runs (12 atoms, 8×8×8 k-mesh, 15×15×15 k-mesh for the density of states, spin-polarised): 2.2 to 2.7 min each on 16 vCPUs (Intel Xeon).", "Of these, the runs added for the analysis of the shells (methods run: r²SCAN) used 35 vCPU-minutes.", "Of these, the runs added for the analysis of the Fermi level (methods run: r²SCAN) used 43 vCPU-minutes.", "A calculation may also rest on runs that weren't added for it."]}}